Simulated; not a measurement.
{"formula": "Tl2CuCdF6", "space_group": "I4/mmm", "property": "altermagnetism and spin splitting", "method": {"name": "r²SCAN+U (U = 3 eV on Cu)", "program": "dft", "known_error": "Its classing of a given order agreed with a second analysis for all 137 antiferromagnets in our tests, so it is as sure as the calculated order and structure."}, "notes": ["The values leave out spin–orbit coupling.", "The remaining notes are on the crystal's structure and ground state.", "In our tests on five chlorides and bromides, the gap in r²SCAN with a U was up to 1.5 eV too narrow. We have tested no fluoride, whose gap may be several eV too narrow.", "r²SCAN+U can choose the wrong magnetic order, or give one to a crystal that really has none.", "Where Cu is beyond divalent, the gap and the moments can be false: r²SCAN with a U gave both to LaCuO₃, whose films are paramagnetic metals (Wang et al., arXiv:2504.07369, 2025)."], "structure": {"cell": {"a": 5.899, "c": 8.902}, "sites": [["Tl", "4d", 0, 0.5, 0.25], ["Cu", "2a", 0, 0, 0], ["Cd", "2b", 0, 0, 0.5], ["F", "4e", 0, 0, 0.2555], ["F", "8h", 0.2311, 0.2311, 0]], "relaxed_in": "r²SCAN+U (U = 3 eV on Cu)", "starting_structure": "a calculated one from the Alexandria database"}, "values": {"is_altermagnet": false, "largest_spin_moment_within_a_sphere_μB": 0.81}, "ground_state": {"method": "r²SCAN+U", "program": "dft", "energy_above_hull_meV_per_atom": 5, "magnetic_order": "antiferromagnetic"}, "notes_on_the_results": {"notes": ["In the calculated order, spins are opposed in all of the Cu–Cu pairs at 5.90 Å and in half at 6.10 Å. The real crystal's pattern can be another.", "It isn't an altermagnet, since a translation takes one spin's atoms to the other's, which makes the two spins' bands the same at every k-point. None of the orders that were searched is one."]}}